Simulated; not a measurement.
{"step": "NH2* + O* → NH* + OH*", "face": "C49-TiSi₂(021)", "about": "Part of a network of reactions for the thermal atomic layer deposition of TiSi2 on itself. The slab was cut from the crystal at rev-vdW-DF2's lattice (a = 3.537, b = 13.585, c = 3.572 Å), and is 8.6 Å thick, with its lowest 56% of atoms held and Si outermost. In rev-vdW-DF2 it had the lowest surface energy, by only 0.1%, of 34 endings of 9 low-index faces that aren't polar, each in its smallest cell, at chemical potentials midway between those of the film's equilibria with its two neighbouring solids. In rev-vdW-DF2's tests of this slab with Cl, CO and an adatom, a finer k-mesh than the energies' moved an energy of adsorption by up to 0.010 eV (0.7%), a wider cell (where the site was the same) by 0.01 eV (0.8%), and more held layers by 0.04 eV (3.3%), where the percentages are of those energies' mean size. By rev-vdW-DF2's static energies this ending would take up more Si even at the film's Si-poor limit, so a lone fragment here binds to a face that would probably be partly covered. The solid TiSi2 of a cycle's reactions is the usual form, against which this one's static energy is -0.015 eV an atom in rev-vdW-DF2. The film is taken to be this form of the crystal, though it may grow in another, or be amorphous.", "method": "Plane-wave PAW DFT in our DFT code. rev-vdW-DF2 made the structures and vibrations, from starts that learned potentials proposed, and r²SCAN+rVV10, optB88-vdW and RPBE are single points on those structures. optB88-vdW is close kin to rev-vdW-DF2, so their agreement shows little, and RPBE has no dispersion, so it binds large fragments too weakly. A star marks what is adsorbed. Each fragment is alone in its cell on a clean face, where a film that grows is crowded and rough. Energies are electronic, with no zero-point energy unless they say so. The slab is Ti30Si60, with its lowest 50 atoms held, in a cell of 1.36 nm² by 22.5 Å, with a dipole correction. Its k-mesh is 2×2 shifted for structures and 3×3 for energies, which are extrapolated from a Gaussian smearing of 0.2 eV. Each energy had a search for lower electronic states. rev-vdW-DF2's also tested for a magnet, and the other methods have spin only where it found one. Wavenumbers are with the slab held still, so by the reduced mass the stretch of a bond to one of its atoms is too low, by up to about half where that atom is much the lighter. Reactants and products are each at their lowest found, and apart, from runs that aren't among those timed here. Atoms count as bonded within 1.22 times the sum of their covalent radii plus 0.1 Å, and hollows of different stacking aren't told apart.", "search": "The learned potential PET-MAD began 18 scans and 40 guesses with the bonds half made, and refined the lowest, which it also tried at 24 other places. Another learned potential climbed from 32 copies of the lowest tops. DFT tried 1 of the lowest paths, and a lower one may exist. Moves between sites and conformers are taken to be faster than the step. One calculator jumped between all these structures, which is the likely cause of any warning on its trajectory's energy.", "known_errors": ["Against 15 barriers of small molecules on Ru, Rh, Ir and NiAl, derived from measurements (three are those of functionals that match molecular beams, one of them RPBE), the mean absolute error was 0.41 eV (46% of the mean size) in rev-vdW-DF2, 0.50 (55%) in r²SCAN+rVV10, 0.35 (39%) in optB88-vdW and 0.16 (18%) in RPBE. On average rev-vdW-DF2 put the 7 from the gas 0.56 eV (77%) too low, the 5 splittings on the surface 0.29 eV (31%) too low and the 3 recombinations 0.28 eV (22%) too high. In rev-vdW-DF2, 29 differences between them of over 0.2 eV (0.87 on average) were 58% off, and 86% had the right sign. So rev-vdW-DF2 missed our pass mark (0.2 eV and 25%, with differences under 50% off and 85% right in sign). RPBE met it. Trends between faces are barely tested. No measured case had a halogen, a precursor or a large ligand, or was on Mo or a silicide.", "A random 162 steps were searched again on PET-MAD alone, about three times as hard and from another seed. In rev-vdW-DF2 its top was over 0.1 eV lower (about 14% of a typical barrier) in 24, and that much higher in 11. Only 10 of the lower ones were converged saddles that lead to the products, and those were at most 0.5 eV lower.", "As a test of the program alone, VASP made r²SCAN+rVV10 single points on the same structures for 1099 steps of smaller fragments without spin. Its barriers differed from our DFT code's by a mean 0.004 eV (0.6% of their mean size), and by at most 0.03."], "outcome": "The top is a saddle that was converged on DFT's forces, with a negative curvature along its mode. DFT relaxations from its two sides gave the structures before and after it. Those could stop at 0.05 eV/Å, so either may be a shelf and no true minimum.", "top_above_the_reactants_eV": {"rev-vdW-DF2": 0.82, "r²SCAN+rVV10": 0.81, "optB88-vdW": 0.87, "RPBE": 0.81, "range": "0.06 eV, 7% of their mean size (0.06 eV without RPBE)"}, "reaction_energy_eV": {"rev-vdW-DF2": 0.5, "r²SCAN+rVV10": 0.5, "optB88-vdW": 0.53, "RPBE": 0.52, "range": "0.03 eV, 6% of their mean size (0.03 eV without RPBE)", "signs": "agree"}, "rates": {"about": "By transition-state theory, at kT/h over the highest in free energy of the top and the two sides, with no tunnelling, diffusion or count of equivalent paths. Where two fragments meet, a constant is per site, and is to be multiplied by both coverages. The adsorbate's atoms vibrate harmonically on a rigid slab, with imaginary modes and those under 50 cm⁻¹ raised to that, which understates the entropy of what is loosely bound.", "°C": [200, 300, 400], "forward": {"rev-vdW-DF2_zero_point_change_to_the_top_eV": -0.13, "rev-vdW-DF2_prefactor_over_the_top_at_300_°C_per_s": "4.0e+12", "log10_rate_constant_per_s": {"rev-vdW-DF2": [5.3, 6.6, 7.5], "r²SCAN+rVV10": [5.3, 6.6, 7.5], "optB88-vdW": [4.8, 6.1, 7.1], "RPBE": [5.4, 6.7, 7.6], "range": [0.6, 0.6, 0.5], "range_without_RPBE": [0.5, 0.5, 0.4]}}, "backward": {"rev-vdW-DF2_zero_point_change_to_the_top_eV": -0.1, "rev-vdW-DF2_prefactor_over_the_top_at_300_°C_per_s": "3.4e+12", "log10_rate_constant_per_s": {"rev-vdW-DF2": [10.2, 10.6, 10.9], "r²SCAN+rVV10": [10.2, 10.6, 10.9], "optB88-vdW": [10.0, 10.5, 10.8], "RPBE": [10.5, 10.9, 11.1], "range": [0.5, 0.4, 0.3], "range_without_RPBE": [0.2, 0.1, 0.1]}}}, "in_rev-vdW-DF2": {"apart": {"NH2*": "N to 1 Si and 1 Ti", "O*": "O to 1 Si and 2 Ti", "NH*": "N to 1 Si and 2 Ti", "OH*": "O to 1 Si and 1 Ti"}, "along_the_path": {"before": {"eV_against_the_top_on_the_structures_mesh": -0.84, "parting_N1–H2_Å": 1.03, "forming_H2–O4_Å": 2.56, "bonded": "N to 1 Si and 1 Ti; O to 1 Si and 1 Ti"}, "top": {"eV_against_the_top_on_the_structures_mesh": 0.0, "parting_N1–H2_Å": 1.5, "forming_H2–O4_Å": 1.13, "bonded": "N to 1 Si and 1 Ti; O to 1 Si and 1 Ti"}, "after": {"eV_against_the_top_on_the_structures_mesh": -0.05, "parting_N1–H2_Å": 2.06, "forming_H2–O4_Å": 1.0, "bonded": "N to 1 Si and 1 Ti; O to 1 Si and 1 Ti"}}, "at_the_top": {"bonds_to_the_slab_Å": {"N1–Si(s)": [1.76], "N1–Ti(s)": [2.12], "O4–Si(s)": [1.72], "O4–Ti(s)": [2.13]}, "own_bonds_Å": {"N1–H3": 1.02, "H2–O4": 1.13}, "bader_charge_e": -2.1, "bader_charges_e": {"N1": -1.63, "H2": 0.57, "H3": 0.37, "O4": -1.4}, "work_function_eV": {"clean": 4.95, "with_it": 4.72}, "d_band_centre_of_the_bonded_atoms_when_clean_eV": 1.01, "largest_move_of_a_slab_atom_Å": 0.23, "wavenumbers_cm-1": "579i 253 302 358 582 592 624 835 893 1229 1417 3394", "structure_Å": "N1 0.00 0.00 0.68; H2 -1.13 0.98 0.80; H3 0.45 -0.23 1.58; O4 -2.00 1.69 0.64; Ti(s) 1.19 0.73 -0.92; Si(s) -0.58 -1.29 -0.37; Ti(s) -1.40 2.99 -0.95; Si(s) -3.13 0.94 -0.42"}}, "run_times": ["a search for a fragment's poses with the learned potential PET-MAD (93 atoms): 158 s on 16 vCPUs (Intel Xeon).", "a search for a step's saddles with the learned potential PET-MAD (94 atoms): 1,181 s on 16 vCPUs (AMD EPYC).", "rev-vdW-DF2 search for a saddle and its ends in our DFT code, with the learned potential PET-MAD choosing the steps (94 atoms): 551 s on 16 vCPUs (Intel Xeon).", "rev-vdW-DF2 relaxation of a slab in our DFT code (90 atoms): 52 s on 16 vCPUs (Intel Xeon).", "rev-vdW-DF2 single point on a slab in our DFT code, with a search for lower electronic states, 3 runs (90 to 94 atoms): 19 to 250 s each on 16 vCPUs (AMD EPYC).", "r²SCAN+rVV10 single point on a slab in our DFT code, with a search for lower electronic states, 2 runs (90 to 94 atoms): 138 to 239 s each on 16 vCPUs (AMD EPYC, Intel Xeon).", "optB88-vdW single point on a slab in our DFT code, with a search for lower electronic states, 2 runs (90 to 94 atoms): 46 to 90 s each on 16 vCPUs (AMD EPYC, Intel Xeon).", "RPBE single point on a slab in our DFT code, with a search for lower electronic states, 2 runs (90 to 94 atoms): 49 to 59 s each on 16 vCPUs (Intel Xeon).", "searches for saddles and their ends with a learned potential, and not DFT (94 atoms): 18 s on one shared H100.", "rev-vdW-DF2 force constants of an adsorbate by finite differences in our DFT code (94 atoms): 792 s on 16 vCPUs (Intel Xeon)."]}